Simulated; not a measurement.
{"formula": "C18H6Ca3O12", "space_group": "R-3", "property": "large polarons", "method": {"name": "r²SCAN+rVV10, by Fröhlich's model and Feynman's solution of it, from the band masses, the Born charges and the vibrations at Γ, with the response to a field in r²SCAN", "program": "dft", "known_error": "In our tests on six simple semiconductors and halides, the electrons' coupling lay within 20% of the value that follows from measurements in five (listed by Devreese, arXiv:cond-mat/0004497) and was half of it in CuCl (whose measured phonon we took from memory), and holes, edges of d or f bands and compounds of Pb, Bi or Po weren't tested."}, "notes": ["Masses are in electron masses, at the polar phonons' energy from each band edge, and α is the Fröhlich coupling. The model leaves out short-range forces, which can trap a carrier whatever its α.", "Here k is in the reciprocal vectors of the cell that is given.", "The remaining notes are on the crystal's structure and ground state.", "The gap in r²SCAN+rVV10 is typically 20 to 30% too narrow, by our tests."], "values": {"electron_frohlich_coupling": 8.08, "electron_polaron_binding_meV": null, "electron_polaron_mass_m_e": null, "hole_frohlich_coupling": null, "hole_polaron_binding_meV": null, "hole_polaron_mass_m_e": null, "mean_longitudinal_polar_phonon_meV": 51}, "structure": {"cell": {"a": 8.981, "c": 18.837}, "sites": [["Ca", "3a", 0, 0, 0], ["Ca", "6c", 0, 0, 0.1757], ["H", "18f", 0.0162, 0.2832, 0.4117], ["C", "18f", 0.0037, 0.3559, 0.2471], ["C", "18f", 0.009, 0.1591, 0.409], ["C", "18f", 0.0091, 0.1597, 0.5906], ["O", "18f", 0.0005, 0.2182, 0.234], ["O", "18f", 0.0367, 0.8338, 0.0832]], "relaxed_in": "r²SCAN+rVV10", "starting_structure": "a measured one from the Crystallography Open Database"}, "ground_state": {"method": "r²SCAN+rVV10", "program": "dft", "energy_above_hull_meV_per_atom": 171, "magnetic_order": "none"}, "notes_on_the_results": {"notes": ["ε∞ is 2.90 and ε₀ is 5.10, and 1/ε∞ − 1/ε₀, as a mean over directions, is 0.151. The longitudinal polar modes that screen most lie between 17 and 198 meV. One mean stands for them only roughly.", "Electrons, at a point near k = (0.16, 0.3, 0.57): the conductivity mass is 8.9, and α uses ⟨√m⟩² = 9.2. Summed over the polar modes, α is 8.08, and with a mean phonon of 51 meV the length √(ħ/2mω) is 2.8 Å. The polaron is bound by 503 meV, and its mass is 480. With the band's anisotropy, the coupling adds to the polaron's mass, to first order, as α = 10.50 would in a round band. By direction and band, the masses run from about 2.9 to 64 or more, so one mass stands for them only roughly. The polaron's binding and mass count as no value, since so strongly coupled a carrier may well trap itself and hop, which a large polaron's model doesn't describe.", "Holes, at the zone-boundary point k = (0.5, 0, 0.5): the conductivity mass is 47, and α uses ⟨√m⟩² = 22. Summed over the polar modes, α is 12.40, and with a mean phonon of 51 meV the length √(ħ/2mω) is 1.8 Å. The polaron is bound by 985 meV, and its mass is 19000. With the band's anisotropy, the coupling adds to the polaron's mass, to first order, as α = 14.71 would in a round band. By direction and band, the masses run from about 7.6 to 56 or more, so one mass stands for them only roughly. The polaron's binding and mass are unsure, since so strongly coupled a carrier may well trap itself and hop, which a large polaron's model doesn't describe. Many carriers would lie further from the edge than the band was followed, so the conductivity mass and the polaron's mass are rough. None of these numbers for the holes counts as a value, since in some directions their band turns back short of the energy at which its mass is fitted, so that the fitted masses jump from one direction to the next, and since in r²SCAN+rVV10 another valley, or a flat stretch of the band, lies within 0.05 eV of their edge, and the model leaves that out.", "Each band within 0.12 eV of an edge is calculated out to 0.4 Å⁻¹ from it, and interpolated smoothly between the calculated directions. The conductivity mass is from the carriers' mean squared speed in those bands, by Boltzmann's weights. Their kT is set to two fifths of the phonons' energy, so that a parabolic band's current would be carried at that energy.", "For the coupling and the range of masses, a band is taken as a parabola in each direction, which understates α and the polaron's mass where it flattens further out. Where it doesn't reach the phonons' energy, the parabola is fitted where it comes nearest to that, and is rough. In the coupling, a split-off band counts by its Boltzmann factor at 300 K, or is left out if it's over 0.04 eV away and flat in some direction. A polaron's mass is the conductivity mass times the factor that Feynman's whole solution gives for the ellipsoid that best fits its band."]}, "run_times": {"this_property": ["r²SCAN+rVV10 finite-difference Γ-point phonons with their ground state (39 atoms, 3×3×3 k-mesh): 6.8 min on 16 vCPUs (Intel Xeon).", "r²SCAN DFPT permittivity and Born charges with their ground state (39 atoms, 3×3×3 k-mesh, further k-points of its own for the field's response): 27 s on 16 vCPUs (Intel Xeon).", "r²SCAN+rVV10 single point with band energies, 2 runs (39 atoms, 3×3×3 k-mesh): 36 s (bands at 189 k-points) and 66 s (bands at 393 k-points) on 16 vCPUs (Intel Xeon).", "Together these used 2.4 vCPU-hours."]}}